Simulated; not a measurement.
{"formula": "KLuW2O8", "space_group": "C2/c", "property": "sound speeds, the Debye temperature, and rough estimates of the thermal conductivity", "method": {"name": "Christoffel's equation for sound, starting from the crystal as relaxed in RPBE", "program": "dft", "in_general": "The elastic constants, from strained cells in the ground state's own method, give the speeds and the Debye temperature. Cahill's model gives the conductivity of a glass, and Slack's formula a rough one for the crystal, with no scattering calculated and the anharmonicity guessed from Poisson's ratio. In our test on 51 measured crystals, with r²SCAN's elastic constants, Slack's was typically off by a factor of 2.6, either way. The ground state's own program gives the stresses. Our own scripts fit the elastic constants to them, and apply the published formulas."}, "caution": "Some of these results are doubtful; see the notes after them.", "values": {"longitudinal_sound_speed_of_a_polycrystal_in_km/s": null, "shear_sound_speed_of_a_polycrystal_in_km/s": null, "Debye_mean_of_the_sound_speeds_in_km/s": null, "highest_sound_speed_in_any_direction_in_km/s": null, "lowest_sound_speed_in_any_direction_in_km/s": null, "acoustic_impedance_of_a_polycrystal_in_MRayl": null, "Debye_temperature_from_the_elastic_constants_in_K": null, "least_lattice_thermal_conductivity_at_300_K_by_Cahill's_model_in_W/(m_K)": null, "lattice_thermal_conductivity_at_300_K_by_Slack's_formula_in_W/(m_K)": null}, "structure": {"cell": {"a": 11.079, "b": 10.444, "c": 7.778, "beta": 131.74}, "sites": [["K", "4e", 0, 0.1998, 0.25], ["Lu", "4e", 0, 0.7765, 0.25], ["W", "8f", 0.195, 0.4961, 0.2342], ["O", "8f", 0.0158, 0.3912, 0.9571], ["O", "8f", 0.1401, 0.0935, 0.7046], ["O", "8f", 0.1904, 0.4224, 0.4371], ["O", "8f", 0.2073, 0.1473, 0.1145]], "relaxed_in": "RPBE", "starting_structure": "a measured one from the Crystallography Open Database"}, "notes_on_the_results": {"notes": ["Sound, from the elastic constants by the DFT code's RPBE: there are no speeds to give.", "Elastic constants in GPa (atoms relaxed under strains of about 1%, x along a and y in the plane of a and b): C₁₁ = 90.4, C₁₂ = 31.6, C₁₃ = 47.6, C₂₂ = 142, C₂₃ = 64.5, C₃₃ = 124, C₄₄ = 44.7, C₅₅ = 41.1, C₆₆ = 1.3, C₁₅ = 3.6, C₂₅ = 1.3, C₃₅ = 28.6, C₄₆ = −8.5.", "No moduli are given, since a strain in the proportions ε₄ = 0.2, ε₆ = 1 costs too little to tell whether the crystal is mechanically stable."]}, "run_times": {"this_calculation": ["RPBE relaxation in a fixed cell for the elastic constants, 9 runs (24 atoms, 60 k-points): from 6 s (1 step) to 35 s (6 steps) on 16 vCPUs, summing to 3.6 min."]}}